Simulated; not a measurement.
{"formula": "Mn2GaSe4", "space_group": "Fd-3m", "property": "electric field gradients and quadrupole couplings", "method": {"name": "r²SCAN", "program": "dft", "known_error": "In our tests on 74 crystals, none a known magnet or with a U, 83 quadrupole couplings lay typically 10% from the measured ones, but small ones can be far off, and in four salts with nearly degenerate d orbitals Fe's Mössbauer splittings were mostly 1.6 to 3 times too large."}, "notes": ["The gradients are for atoms at rest. Vzz is the tensor's principal value of largest size. A coupling is the size of eQVzz/h, for the isotope's tabulated quadrupole moment Q (Stone, IAEA, INDC(NDS)-0833, 2021).", "The gradients are those of the magnetic state, whose order, uneven filling of the orbitals or slight distortion can give a site a gradient or an asymmetry that the structure's symmetry forbids. Where it makes a site's atoms differ, the largest is given. An NQR line leaves out the hyperfine field of that order, which would split it.", "The remaining notes are on the crystal's structure and ground state.", "Without a U, r²SCAN can turn an insulating sulfide or selenide with moments into a metal, as r²SCAN did GaV₄S₈ in our tests, though most such metals had no gap in HSE06 either.", "r²SCAN can give a metal moments that are too large, or that the real one lacks, and can choose the wrong order."], "caution": "Some of these results are doubtful; see the notes after them.", "structure": {"origin_choice": 2, "cell": {"a": 10.759}, "sites": [["Mn", "16c", 0, 0, 0], ["Ga", "8b", 0.375, 0.375, 0.375], ["Se", "32e", 0.2439, 0.2439, 0.2439]], "relaxed_in": "r²SCAN", "starting_structure": "a calculated one from the Alexandria database"}, "values": {"sites": {"Mn": {"Vzz_1e21_V_per_m2": 1.06, "asymmetry": 0.0, "Vzz_axis": "along ⟨111⟩", "isotope": "55Mn", "quadrupole_coupling_size_MHz": 8.45, "highest_NQR_line_MHz": 2.54}, "Ga": {"Vzz_1e21_V_per_m2": 0.0}, "Se": {"Vzz_1e21_V_per_m2": 17.5, "asymmetry": 0.0}}}, "ground_state": {"method": "r²SCAN", "program": "dft", "energy_above_hull_meV_per_atom": 35, "magnetic_order": "ferromagnetic"}, "notes_on_the_results": {"notes": ["At Mn, a coarser mesh of k-points changes the gradient by 5%.", "Among the atoms of Mn, Vzz lies along 4 different directions.", "By Löwdin's projections, Mn's d orbitals hold 5.34 electrons, and dxy + dx²−y² − (dxz + dyz)/2 − dz² is +0.03, with z along the axis of Vzz. These counts move charge from anions to cations, so they compare only between sites with like neighbours, and to about 0.03 electron. A positive imbalance makes Vzz more positive, but uneven p orbitals, which aren't counted, often outweigh it.", "At Se, a coarser mesh of k-points may change the gradient by up to a quarter, or by 0.04 × 10²¹ V/m² where it is small."]}, "run_times": {"this_property": ["r²SCAN single point with electric field gradients, 2 runs (14 atoms, spin-polarised): 22 s (7×7×7 k-mesh) and 30 s (9×9×9 k-mesh) on 16 vCPUs (AMD EPYC).", "r²SCAN single point (14 atoms, 7×7×7 k-mesh, spin-polarised): 27 s on 16 vCPUs (AMD EPYC).", "Together these used 21 vCPU-minutes."]}}